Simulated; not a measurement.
{"formula": "Tm3Al2", "space_group": "P4_2/mnm", "property": "surface energy and work function", "of": {"face": "(1 0 1)", "termination": "Tm, with Al at 0.17 Å beneath it as cut"}, "method": {"name": "r²SCAN on a slab", "program": "our DFT code", "known_error": "In our r²SCAN tests on four faces of Fe and Ni, work functions were 0.25 to 1.0 eV too low, and Fe's mean surface energy matched measurement; other magnets' are untested."}, "notes": ["The slab was started in the crystal's magnetic order, and no other was tried at the face.", "The surface stress is rough: in our test on one face of a metal, it went from 0.8 to 1.9 N/m with the mesh and the thickness.", "The cut breaks 18.0 Tm–Al (3.05 to 3.25 Å) and 13.5 Tm–Tm (3.46 to 3.75 Å) bonds per nm², for the two new faces together.", "The slab is bare and stoichiometric. A learned potential (PET-OMat) chose its cut and starting positions, from which r²SCAN relaxed it. A reconstruction may have been missed, and no other thickness was tried.", "The remaining notes are on the crystal's structure and ground state.", "Tm is calculated as trivalent, with its 4f electrons held in the core, so their moment and levels are left out. Its PAW file is pslibrary's, regenerated with an added f projector that was set by agreement with VASP."], "caution": "The crystal's structure or ground state is in some doubt; see the notes after the results.", "values": {"surface_energy_J_per_m2": 1.19, "work_function_eV": 3.41, "tensile_surface_stress_averaged_over_directions_N_per_m": 0.9, "outer_atoms_move_out_from_slab_middle_A": {"Tm": -0.11}}, "structure": {"cell": {"a": 8.08, "c": 7.498}, "sites": [["Tm", "4d", 0, 0.5, 0.25], ["Tm", "4f", 0.1518, 0.1518, 0], ["Tm", "4g", 0.2985, 0.7015, 0], ["Al", "8j", 0.3809, 0.3809, 0.1984]], "relaxed_in": "r²SCAN", "starting_structure": "a calculated one from the Materials Project", "slab": {"atoms": 40, "thickness_A": 11.0, "surface_cell": {"a": 8.08, "b": 11.02, "gamma": 90.0}}}, "ground_state": {"method": "r²SCAN", "program": "our DFT code", "energy_above_hull_meV_per_atom": 11, "magnetic_order_without_4f_moments": "antiferromagnetic"}, "notes_on_the_results": {"notes": ["Another cut of this face gives 1.29 J/m².", "The remaining notes are on the crystal's structure and ground state.", "Only some starts reach its moments, and DFT often gives such a metal moments that the real one lacks, so this one's may not be real. In the real crystal, ordered 4f spins can induce such weak moments, and set their order."]}, "run_times": {"this_property": ["The learned potential PET-OMat, first guess at the structure, which DFT may not use (20 atoms): 8 s on 4 vCPUs (AMD EPYC).", "The learned potential PET-OMat, screening and relaxations of candidate slabs, 4 runs: from 56 s (at most 96 atoms, 1 face) to 2.5 min (at most 96 atoms, 12 faces) on 16 vCPUs (AMD EPYC), summing to 6.3 min.", "Our DFT code, r²SCAN relaxation in a fixed cell, 5 runs (spin-polarised, cell with vacuum): from 6.6 min (40 atoms, 20 k-points, 6 steps) to 24 min (80 atoms, 15 k-points, 6 steps) on 16 vCPUs, summing to 64 min.", "Our DFT code, r²SCAN single point, 9 runs (spin-polarised): from 3.0 min (20 atoms, 441 k-points) to 62 min (80 atoms, 32 k-points, cell with vacuum) on 16 vCPUs, summing to 2.3 h.", "Together these used 55 vCPU-hours.", "These runs were for 5 cuts of its faces together."]}}